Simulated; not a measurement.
{"formula": "Ba2HgSn", "space_group": "Fm-3m", "property": "refractive index and optical absorption", "method": {"name": "r²SCAN with spin–orbit coupling, by independent particles, with the shift that would give HSE06's gap without the coupling, and without excitons, local fields or phonons", "program": "dft"}, "notes": ["Optical spectrum by independent particles, in the DFT code with r²SCAN and spin–orbit coupling, on the structure that r²SCAN relaxed, without excitons, local fields or phonons. Each transition is smeared by 0.1 eV, which limits how well an onset is placed.", "The remaining notes are on the crystal's structure and ground state.", "With spin–orbit coupling a gap in r²SCAN is usually too narrow, so it needn't be nearer the real one than the gap without."], "caution": "Some of these results are doubtful; see the notes after them.", "structure": {"cell": {"a": 8.446}, "sites": [["Ba", "8c", 0.25, 0.25, 0.25], ["Hg", "4a", 0, 0, 0], ["Sn", "4b", 0.5, 0.5, 0.5]], "relaxed_in": "r²SCAN", "starting_structure": "a calculated one from the Open Quantum Materials Database"}, "values": {"refractive_index_at_589_nm": null, "onset_of_direct_absorption_at_1_per_μm_eV": null}, "ground_state": {"method": "r²SCAN", "program": "dft", "energy_above_hull_meV_per_atom": 0, "magnetic_order": "none"}, "notes_on_the_results": {"notes": ["Since the unshifted direct gap with the coupling is so narrow, none of the figures in these notes is given as a value.", "Every transition is moved up by 0.11 eV, which without the coupling would make the least direct gap 0.48 eV, as in HSE06. The coupling narrows r²SCAN's least direct gap by 0.32 eV, to 0.04 eV, which the shift makes 0.15 eV. It narrows r²SCAN's band gap by 0.15 eV, and the same change turns the 0.26 eV in HSE06 into 0.11 eV.", "Averaged over polarisations, absorption reaches 1 per μm (10⁴ cm⁻¹) at 0.15 eV, which is 0.04 eV above the band gap of 0.11 eV, and 10 per μm at 0.63 eV. At 589 nm (2.10 eV) it is 77 per μm.", "Up to 7 eV, the mean ε₂, smoothed by 0.1 eV, has peaks of 58 at 0.8 eV, 22 at 2.1 eV, 6.0 at 4.7 eV and 2.9 at 6.6 eV.", "With the ions held, the mean permittivity is 97.61 in the static limit, for a long-wave index of 9.88. At 589 nm the refractive index is 3.23. That photon's energy lies above the direct gap, so the index there is the real part of a complex one, and can change fast with the wavelength. The index doesn't rise from 656 nm to 486, where it is 3.29 and 1.49, so it has no Abbe number.", "Sunlight (AM1.5G) offers 69.0 mA/cm² above the band gap of 0.11 eV, of which a film 500 nm thick on a mirror, with no reflection at its front, absorbs 68.9. With only the radiative loss of a perfect absorber with that gap, the film's efficiency would be 0.3%.", "Without the coupling, by the same functional and shift, absorption would reach 1 per μm at 0.48 eV, which is 0.22 eV above its band gap of 0.26 eV; at 589 nm the absorption would be 80 per μm and the index 3.31; the film's efficiency would be 3.2%.", "The shift exceeds the unshifted direct gap with the coupling, so the strength of the absorption near the edge is uncertain. With the coupling the unshifted direct gap is under 0.15 eV. In this sum one k-point at so narrow a gap stands for its whole cell of the mesh, or is missed, so the absorption near the edge and the permittivity can be out several times over.", "The remaining notes are on the crystal's structure and ground state.", "In r²SCAN, a gap as narrow as this crystal's is often half the real one, or less."], "on_the_method": {"known_error": "Our tests don't cover a spectrum that fails its checks."}}, "run_times": {"this_property": ["r²SCAN single point, 2 runs (4 atoms): 6 s (4×4×4 k-mesh) and 6 s (7×7×7 k-mesh) on 4 vCPUs (Intel Xeon).", "HSE06 single point with band energies, 2 runs (4 atoms, 5×5×5 k-mesh): 13 s (bands at 4 k-points) and 24 s (bands at 3 k-points) on 16 vCPUs (Intel Xeon).", "r²SCAN+SOC single point with band energies (4 atoms, 5×5×5 k-mesh, with a search for the band edges over many further k-points): 4 s on 16 vCPUs (Intel Xeon).", "r²SCAN+SOC ground state and band symmetries (4 atoms, 6×6×6 k-mesh): 18 s on 16 vCPUs (Intel Xeon).", "r²SCAN+SOC single point with independent-particle optics (4 atoms, 6×6×6 k-mesh, 30×30×30 k-mesh for the optics, 128 bands): 2.5 min on 16 vCPUs (Intel Xeon).", "r²SCAN single point with independent-particle optics (4 atoms, 6×6×6 k-mesh, 30×30×30 k-mesh for the optics, 64 bands): 24 s on 16 vCPUs (Intel Xeon).", "r²SCAN single point with independent-particle optics (4 atoms, 6×6×6 k-mesh, 64 bands, k·p interpolation between the k-points): 20 s on 4 vCPUs (Intel Xeon).", "Together these used 63 vCPU-minutes."]}}